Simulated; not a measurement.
{"formula": "TiFe6Sn6", "space_group": "P6/mmm", "property": "electric field gradients and quadrupole couplings", "method": {"name": "r²SCAN", "program": "dft", "known_error": "In our tests on 74 crystals, none a known magnet or with a U, 83 quadrupole couplings lay typically 10% from the measured ones, but small ones can be far off, and in four salts with nearly degenerate d orbitals Fe's Mössbauer splittings were mostly 1.6 to 3 times too large."}, "notes": ["The gradients are for atoms at rest. Vzz is the tensor's principal value of largest size. A coupling is the size of eQVzz/h, for the isotope's tabulated quadrupole moment Q (Stone, IAEA, INDC(NDS)-0833, 2021). A site's number counts its element's sites in the structure's order.", "Spin–orbit coupling is left out, which can move the gradients at and beside Sn. In our tests it moved some heavy elements' by next to nothing, and Bi's in Bi₂Se₃ by over half.", "The gradients are those of the magnetic state, whose order, uneven filling of the orbitals or slight distortion can give a site a gradient or an asymmetry that the structure's symmetry forbids. Where it makes a site's atoms differ, the largest is given. An NQR line leaves out the hyperfine field of that order, which would split it.", "The remaining notes are on the crystal's structure and ground state.", "r²SCAN puts the magnetic metals Cr, Fe and Co too low in energy beside many of their compounds, so one that has been made can seem unstable, most of all where that element is among its competing phases. r²SCAN puts grey tin, the reference for Sn, about 0.1 eV per atom too far below white tin, the metal (against the real difference in Mehl et al., arXiv:2010.07168). So a metal's formation energy can be about 0.1 eV too high for each Sn atom, as our fit to measured intermetallics also finds, with a wide scatter. That changes its energy above the hull only where elemental Sn is a competing phase.", "r²SCAN can give a metal moments that are too large, or that the real one lacks, and can choose the wrong order."], "caution": "Some of these results are doubtful; see the notes after them.", "structure": {"cell": {"a": 5.323, "c": 8.918}, "sites": [["Ti", "1a", 0, 0, 0], ["Fe", "6i", 0.5, 0, 0.2476], ["Sn", "2c", "1/3", "2/3", 0], ["Sn", "2d", "1/3", "2/3", 0.5], ["Sn", "2e", 0, 0, 0.3193]], "relaxed_in": "r²SCAN", "starting_structure": "a guess, made by putting other elements into a known structure and scaling its cell"}, "values": {"sites": {"Ti": {"Vzz_1e21_V_per_m2": -3.04, "asymmetry": 0.0, "Vzz_axis": "along c (towards a neighbouring Sn)", "isotope": "49Ti", "quadrupole_coupling_size_MHz": 18.2, "highest_NQR_line_MHz": 3.9}, "Fe": {"Vzz_1e21_V_per_m2": 3.66, "asymmetry": 0.93}, "Sn1": {"Vzz_1e21_V_per_m2": -14.8, "asymmetry": 0.0}, "Sn2": {"Vzz_1e21_V_per_m2": -21.8, "asymmetry": 0.0}, "Sn3": {"Vzz_1e21_V_per_m2": -1.82, "asymmetry": 0.0}}}, "ground_state": {"method": "r²SCAN", "program": "dft", "energy_above_hull_meV_per_atom": 76, "magnetic_order": "antiferromagnetic"}, "notes_on_the_results": {"notes": ["At Fe, Sn1, Sn2 and Sn3, a coarser mesh of k-points may change the gradient by up to a quarter, or by 0.04 × 10²¹ V/m² where it is small.", "Where the asymmetry is near 1, Vzz's sign and axis say little."]}, "run_times": {"this_property": ["r²SCAN single point with electric field gradients, 2 runs (13 atoms, spin-polarised): 39 s (1,008 k-points) and 46 s (600 k-points) on 16 vCPUs (AMD EPYC)."]}}